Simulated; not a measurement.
{"formula": "Ru2AlSn", "space_group": "P4/mmm", "property": "optical response and colour of a metal", "method": {"name": "r²SCAN", "program": "dft", "known_error": "In our tests on 21 metals, its reflectance near 633 nm missed the measured one by 4 percentage points in the median, but by 19 to 28 in copper, TiN and AuAl₂, and in an earlier test by 38 in VN."}, "notes": ["The spectrum is that of independent particles, without local fields or spin–orbit coupling. The free electrons' damping isn't calculated, but taken as 0.1 eV. The transitions between bands are smeared by 0.1 eV, and their lifetimes, which would smooth peaks and dips, are left out.", "A reflectance is a flat surface's at normal incidence, and the colour is that of its mirror reflection in daylight. They and ε are means over polarisations. The film is free-standing and has that mean ε, and the sunlight is AM1.5G. The sphere is far smaller than the wavelength, and a value for a range is a mean over photon energy.", "The lowest plasmon is taken as the first energy at which ε₁ rises through zero with an ε₂ under 2, or under 5 if that zero is sharp. The strongest peak of energy loss can lie far higher. Over 8 eV ε₁ often grazes zero, so the plasmon can be many eV wide, and another zero could have counted. Its energy hasn't been tested against measurement."], "structure": {"cell": {"a": 4.368, "c": 3.109}, "sites": [["Ru", "2e", 0, 0.5, 0.5], ["Al", "1a", 0, 0, 0], ["Sn", "1c", 0.5, 0.5, 0]], "relaxed_in": "r²SCAN", "starting_structure": "a calculated one from the Alexandria database"}, "values": {"unscreened_plasma_energy_of_free_electrons_eV": 5.92, "polarisation_of_plasmon_and_onset": "none, as they are those of the mean ε", "lowest_plasmon_eV": 20.46, "interband_onset_eV": null, "reflectance_percent": {"450 nm": 45, "550 nm": 41, "633 nm": 34, "650 nm": 33}, "permittivity_at_633_nm": {"ε1": 8.7, "ε2": 8.5}, "interband_ε2": {"0.5 eV": 24, "0.75 eV": 6.6, "1 eV": 3.1, "1.25 eV": 2.4, "1.5 eV": 4.0, "2 eV": 8.6, "3 eV": 12, "5 eV": 5.2}, "colour_CIELAB": {"L*": 70, "a*": -6, "b*": -5, "C*": 8}, "sunlight_absorbed_by_an_opaque_piece_percent": 47, "daylight_through_a_10_nm_film_percent": 33, "width_of_hyperbolic_range_eV": 0.0, "absorption_of_a_small_sphere_in_water_um2_per_um3": {"400 to 700 nm": 13, "700 to 1350 nm": 13}, "mean_interband_ε2_from_800_to_2500_nm": 5.9}, "ground_state": {"method": "r²SCAN", "program": "dft", "energy_above_hull_meV_per_atom": 21, "magnetic_order": "none"}, "notes_on_the_results": {"notes": ["The free electrons' plasma energy is 5.92 eV (5.9 across c and 6.0 along c). The mean ε₁ first rises through zero at 1.49 eV, but with an ε₂ of 4.9 that is too damped to count as a plasmon. With such a loss a zero counts only if its width is under a fifth of its energy, and this one's width is 0.37 eV. The lowest zero that is sharp, or has little loss, is the plasmon at 20.46 eV.", "Up to 8 eV, the mean ε₂ of the transitions between bands has a local peak of 17 at 2.5 eV. It is already over 1 at 0.3 eV, the lowest energy that is looked at, so no onset is given. A clear window, in which it stays under 1 just above the plasmon, is looked for only where the plasmon lies under 5 eV.", "At 633 nm, depending on the polarisation, it reflects 36% across c and 29% along c, a contrast of 7 points.", "Between 0.5 and 5 eV, a small sphere of it in water absorbs with its most prominent peak at 1.38 eV, where its cross-section for each volume is 34 μm² per μm³ and ε is −3.3 + 4.4i for the polarisation that absorbs most. By 5 eV that cross-section has risen further, to 41. The sphere's plasmon needs ε₁ near −3.5 and a small ε₂.", "The remaining notes are on the crystal's structure and ground state.", "Another structure of this formula, one built by analogy with a form of Ru₂AlGe, in space group Fm-3m, lies 17 meV per atom below the crystal."]}, "run_times": {"this_property": ["r²SCAN single point with independent-particle optics (4 atoms, 980 k-points, 490-point k-mesh for the optics, 54 bands, k·p interpolation between the k-points): 47 s on 4 vCPUs (Intel Xeon)."]}}